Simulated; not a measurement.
{"formula": "Ca2MnRh3Ge4", "space_group": "P-4m2", "property": "altermagnetism and spin splitting", "method": {"name": "r²SCAN", "program": "dft", "known_error": "Its classing of a given order agreed with a second analysis for all 137 antiferromagnets in our tests, so it is as sure as the calculated order and structure."}, "notes": ["In the calculated order, spins are opposed in half of the Mn–Mn pairs at 4.15 Å and in all at 5.87 Å. The real crystal's pattern can be another.", "The remaining notes are on the crystal's structure and ground state.", "r²SCAN can give a metal moments that are too large, or that the real one lacks, and can choose the wrong order."], "caution": "The crystal's structure or ground state is in some doubt; see the notes after the results.", "values": {"is_altermagnet": false, "largest_spin_moment_within_a_sphere_μB": 3.59}, "structure": {"cell": {"a": 4.152, "c": 10.479}, "sites": [["Ca", "2g", 0, 0.5, 0.2524], ["Mn", "1a", 0, 0, 0], ["Rh", "1b", 0.5, 0.5, 0], ["Rh", "2g", 0, 0.5, 0.6261], ["Ge", "1c", 0.5, 0.5, 0.5], ["Ge", "1d", 0, 0, 0.5], ["Ge", "2g", 0, 0.5, 0.8632]], "relaxed_in": "r²SCAN", "starting_structure": "a calculated one from the Alexandria database"}, "ground_state": {"method": "r²SCAN", "program": "dft", "energy_above_hull_meV_per_atom": 117, "magnetic_order": "antiferromagnetic"}, "notes_on_the_results": {"notes": ["It isn't an altermagnet, since a translation takes one spin's atoms to the other's, which makes the two spins' bands the same at every k-point. None of the orders that were searched is one.", "The remaining notes are on the crystal's structure and ground state.", "In its magnetic order, a distortion shifts atoms by up to 0.02 Å, which is averaged out in the structure that is given."]}}